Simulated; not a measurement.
{"formula": "BaSnS3", "space_group": "Pnma", "property": "orbital make-up of the electronic states", "method": {"name": "r²SCAN+rVV10, with Löwdin's projections of the states", "program": "our DFT code", "known_error": "In our tests on 61 crystals, our DFT code and VASP agreed within 0.05 eV on a centre and 1 point on a share nine times in ten, but another choice of orbitals often changes a share by 10 to 60% of itself, and typically moves a centre by 0.1 eV, or by 0.3 for an early metal's d and 0.7 for a metal's p."}, "notes": ["Our DFT code projects the states on free atoms' orbitals, made orthogonal by Löwdin's method, and our own script averages over energy, so counts and shares are approximate.", "A shell's centre is the mean energy of the middle 80% of its filled states, over all its element's atoms, and its marks are the means around their 10% and 90% points. Its count includes its share of the bonds, so a formally empty shell has one too.", "Energies are from the valence-band top, and states are counted down to −17 eV. A shell may have gaps between its marks, so its centre is a mean and needn't be a level. Weight in a distant band can pull a mark far out, and the centre too.", "The shares of the highest filled and the lowest empty state are means over any states that are degenerate with them. Those within 0.3 eV can differ, since a flatter band nearby can outweigh that state.", "The rest of the states lies in shells that aren't named, such as most elements' outer s, or in no orbital, as between the atoms. Most metals' empty p shells aren't projected on, so their neighbours' counts and shares take in part of that weight.", "The empty d shell of Ba is projected on for the shares, and not for the counts.", "The d shell of Ba is wide enough to take in part of the neighbours' states, so its weight in the filled states can be too high.", "These states are calculated without spin–orbit coupling, which would split Ba 5p and Sn 5p.", "The remaining notes are on the crystal's structure and ground state.", "The gap in r²SCAN+rVV10 is typically 20 to 30% too narrow, by our tests."], "structure": {"cell": {"a": 8.535, "b": 3.933, "c": 14.557}, "sites": [["Ba", "4c", 0.077, 0.25, 0.174], ["Sn", "4c", 0.3322, 0.25, 0.9427], ["S", "4c", 0.2104, 0.25, 0.7902], ["S", "4c", 0.3387, 0.25, 0.5025], ["S", "4c", 0.4718, 0.25, 0.1011]], "relaxed_in": "r²SCAN+rVV10", "starting_structure": "a calculated one from the Materials Project"}, "values": {"filled_shells": {"Ba 5p": {"electrons_per_atom": 6.0, "centre_eV": -11.92, "lower_mark_eV": -12.9, "upper_mark_eV": -11.0}, "Sn 5s": {"electrons_per_atom": 1.2, "centre_eV": -7.83, "lower_mark_eV": -13.5, "upper_mark_eV": -5.4}, "Sn 5p": {"electrons_per_atom": 2.0, "centre_eV": null, "lower_mark_eV": null, "upper_mark_eV": -2.3}, "S 3p": {"electrons_per_atom": 4.9, "centre_eV": -1.95, "lower_mark_eV": -4.8, "upper_mark_eV": -0.6}}, "shares_within_0.3_eV_of_the_valence_band_top_percent": {"S 3p": 94, "Ba 5d": 2, "Sn 5p": 2, "the rest": 3}, "shares_within_0.3_eV_of_the_conduction_band_bottom_percent": {"S 3p": 44, "Sn 5s": 35, "Ba 5d": 9, "Sn 5p": 4, "the rest": 8}, "shares_of_the_highest_filled_state_percent": {"S 3p": 94, "Ba 5d": 2, "Sn 5s": 1, "Sn 5p": 1, "the rest": 3}, "shares_of_the_lowest_empty_state_percent": {"S 3p": 43, "Sn 5s": 34, "Ba 5d": 11, "Sn 5p": 2, "the rest": 9}}, "ground_state": {"method": "r²SCAN+rVV10", "program": "our DFT code", "energy_above_hull_meV_per_atom": 0, "magnetic_order": "none"}, "notes_on_the_results": {"notes": ["Part of Sn 5p lies far down, among the s bands, which pull its lower mark down to −12.9 eV, and can pull its centre too, which comes out at −5.90 eV, so neither is given as a value.", "The highest energy at which Ba 5p holds most of the states is −11.35 eV, with no empty range between that and the next filled states."]}, "run_times": {"this_property": ["Our DFT code, r²SCAN+rVV10 single point with density of states, 2 runs (20 atoms, 63 k-points, 392-point k-mesh for the density of states): 37 to 38 s each on 16 vCPUs (AMD EPYC).", "Of these, the runs added for the analysis of the shells used 10 vCPU-minutes.", "Of these, the runs added for the analysis of the band edges used 9.9 vCPU-minutes."]}}